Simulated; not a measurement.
{"step": "SiCl3OC(CH3)(CHC(CH3)(O))* → SiCl2OC(CH3)(CHC(CH3)(O))* + Cl*", "face": "CoSi₂(111)", "about": "Part of a network of reactions for the thermal atomic layer deposition of CoSi2 on itself. The slab was cut from the crystal at rev-vdW-DF2's lattice (a = 5.349 Å), and is 10.7 Å thick, with its lowest 50% of atoms held and Si outermost. In rev-vdW-DF2 it had the lowest surface energy of 18 endings of 9 low-index faces that aren't polar, each in its smallest cell, at chemical potentials midway between those of the film's equilibria with its two neighbouring solids. In rev-vdW-DF2's tests of this slab with Cl, CO and an adatom, a finer k-mesh than the energies' moved an energy of adsorption by up to 0.02 eV (1.6%), a wider cell (where the site was the same) by 0.01 eV (1.2%), and more held layers by 0.09 eV (7.5%), where the percentages are of those energies' mean size.", "method": "Plane-wave PAW DFT in our DFT code. rev-vdW-DF2 made the structures and vibrations, from starts that learned potentials proposed, and r²SCAN+rVV10, optB88-vdW and RPBE are single points on those structures. optB88-vdW is close kin to rev-vdW-DF2, so their agreement shows little, and RPBE has no dispersion, so it binds large fragments too weakly. A star marks what is adsorbed. Each fragment is alone in its cell on a clean face, where a film that grows is crowded and rough. Energies are electronic, with no zero-point energy unless they say so. The slab is Co48Si96, with its lowest 72 atoms held, in a cell of 1.49 nm² by 30 Å, with a dipole correction. Its k-mesh is 2×2 shifted for structures and 3×3 shifted for energies, which are extrapolated from a Gaussian smearing of 0.2 eV. Each energy had a search for lower electronic states. rev-vdW-DF2's also tested for a magnet, and the other methods have spin only where it found one. Wavenumbers are with the slab held still, so by the reduced mass the stretch of a bond to one of its atoms is too low, by up to about half where that atom is much the lighter. Reactants and products are each at their lowest found, and apart, from runs that aren't among those timed here. For a metal complex that any cycle doses, a whole silane, H2, O2, O3 and N2O, that is only among the forms in which it lands from the gas. Free molecules and solids were relaxed in rev-vdW-DF2 too, in cells and meshes of their own, and each method has one cutoff for them and the slab. Atoms count as bonded within 1.22 times the sum of their covalent radii plus 0.1 Å, and hollows of different stacking aren't told apart.", "search": "The learned potential PET-MAD began 18 scans and 40 guesses with the bonds half made, and refined the lowest, which it also tried at 24 other places. Another learned potential climbed from 32 copies of the lowest tops. DFT tried 4 of the lowest paths, and a lower one may exist. Moves between sites and conformers are taken to be faster than the step. One calculator jumped between all these structures, which is the likely cause of any warning on its trajectory's energy.", "known_errors": ["Against 15 barriers of small molecules on Ru, Rh, Ir and NiAl, derived from measurements (three are those of functionals that match molecular beams, one of them RPBE), the mean absolute error was 0.41 eV (46% of the mean size) in rev-vdW-DF2, 0.50 (55%) in r²SCAN+rVV10, 0.35 (39%) in optB88-vdW and 0.16 (18%) in RPBE. On average rev-vdW-DF2 put the 7 from the gas 0.56 eV (77%) too low, the 5 splittings on the surface 0.29 eV (31%) too low and the 3 recombinations 0.28 eV (22%) too high. In rev-vdW-DF2, 29 differences between them of over 0.2 eV (0.87 on average) were 58% off, and 86% had the right sign. So rev-vdW-DF2 missed our pass mark (0.2 eV and 25%, with differences under 50% off and 85% right in sign). RPBE met it. Trends between faces are barely tested. No measured case had a halogen, a precursor or a large ligand, or was on Mo or a silicide.", "A random 162 steps were searched again on PET-MAD alone, about three times as hard and from another seed. In rev-vdW-DF2 its top was over 0.1 eV lower (about 14% of a typical barrier) in 24, and that much higher in 11. Only 10 of the lower ones were converged saddles that lead to the products, and those were at most 0.5 eV lower.", "As a test of the program alone, VASP made r²SCAN+rVV10 single points on the same structures for 1099 steps of smaller fragments without spin. Its barriers differed from our DFT code's by a mean 0.004 eV (0.6% of their mean size), and by at most 0.03."], "outcome": "The top is a saddle that was converged on DFT's forces, with a negative curvature along its mode. DFT relaxations from its two sides gave the structures before and after it. Those could stop at 0.05 eV/Å, so either may be a shelf and no true minimum.", "top_above_the_reactants_eV": {"rev-vdW-DF2": 1.04, "r²SCAN+rVV10": 1.18, "optB88-vdW": 1.09, "RPBE": 1.34, "range": "0.30 eV, 26% of their mean size (0.14 eV without RPBE)"}, "top_above_the_free_molecule_eV": {"rev-vdW-DF2": -0.21, "r²SCAN+rVV10": -0.4, "optB88-vdW": -0.22, "RPBE": 1.88, "range": "2.28 eV, 337% of their mean size (0.19 eV without RPBE)", "signs": "differ, but only by RPBE's"}, "reaction_energy_eV": {"rev-vdW-DF2": -0.86, "r²SCAN+rVV10": -1.03, "optB88-vdW": -0.67, "RPBE": -0.51, "range": "0.52 eV, 68% of their mean size (0.36 eV without RPBE)", "signs": "agree"}, "rates": {"about": "By transition-state theory, at kT/h over the highest in free energy of the top and the two sides, with no tunnelling, diffusion or count of equivalent paths. Where two fragments meet, a constant is per site, and is to be multiplied by both coverages. The adsorbate's atoms vibrate harmonically on a rigid slab, with imaginary modes and those under 50 cm⁻¹ raised to that, which understates the entropy of what is loosely bound.", "°C": [200, 300, 400], "forward": {"rev-vdW-DF2_zero_point_change_to_the_top_eV": -0.04, "rev-vdW-DF2_prefactor_over_the_top_at_300_°C_per_s": "2.9e+12", "log10_rate_constant_per_s": {"rev-vdW-DF2": [1.8, 3.7, 5.0], "r²SCAN+rVV10": [0.3, 2.5, 4.0], "optB88-vdW": [1.3, 3.3, 4.7], "RPBE": [-1.4, 1.1, 2.8], "range": [3.2, 2.6, 2.2], "range_without_RPBE": [1.5, 1.2, 1.0]}}, "backward": {"rev-vdW-DF2_zero_point_change_to_the_top_eV": -0.01, "rev-vdW-DF2_prefactor_over_the_top_at_300_°C_per_s": "6.0e+12", "log10_rate_constant_per_s": {"rev-vdW-DF2": [-7.3, -3.8, -1.3], "r²SCAN+rVV10": [-10.7, -6.6, -3.7], "optB88-vdW": [-5.9, -2.6, -0.3], "RPBE": [-6.8, -3.4, -1.0], "range": [4.8, 4.0, 3.4], "range_without_RPBE": [4.8, 4.0, 3.4]}}, "from_the_gas": {"about": "Of an ideal gas that is trapped at every collision, and then either leaves or takes this step, on 15 sites a nm².", "collisions_per_site_and_s_at_10_Pa": [5300.0, 4800.0, 4400.0], "log10_chance_per_collision": {"rev-vdW-DF2": [-5.0, -5.3, -5.5], "r²SCAN+rVV10": [-3.0, -3.7, -4.1], "optB88-vdW": [-4.9, -5.3, -5.5], "RPBE": [-27.3, -23.7, -21.1], "range": [24.3, 20.0, 17.0], "range_without_RPBE": [2.0, 1.6, 1.4]}}}, "in_rev-vdW-DF2": {"apart": {"SiCl3OC(CH3)(CHC(CH3)(O))*": "O to 1 Si; C to 1 Co and 1 Si; C to 1 Si", "SiCl2OC(CH3)(CHC(CH3)(O))*": "O to 1 Si; C to 1 Co; C to 1 Si; Si to 1 Co and 2 Si; Cl to 1 Si", "Cl*": "Cl to 1 Co and 1 Si"}, "along_the_path": {"before": {"eV_against_the_top_on_the_structures_mesh": -1.02, "parting_Si15–Cl18_Å": 2.04, "bonded": "O to 1 Si; C to 1 Co and 1 Si; C to 1 Si"}, "top": {"eV_against_the_top_on_the_structures_mesh": 0.0, "parting_Si15–Cl18_Å": 2.26, "bonded": "O to 1 Si; C to 1 Co and 1 Si; C to 1 Si; Si to 1 Si"}, "after": {"eV_against_the_top_on_the_structures_mesh": -1.38, "parting_Si15–Cl18_Å": 4.34, "bonded": "O to 1 Si; C to 1 Co and 1 Si; C to 1 Si; Si to 1 Si; Cl to 1 Si"}}, "at_the_top": {"bonds_to_the_slab_Å": {"O6–Si(s)": [1.74], "C7–Co(s)": [2.22], "C7–Si(s)": [2.39], "C9–Si(s)": [2.0], "Si15–Si(s)": [2.62]}, "own_bonds_Å": {"C1–C5": 1.49, "C5–O6": 1.36, "C5–C7": 1.41, "C7–C9": 1.5, "C9–C10": 1.52, "C9–O14": 1.4, "O14–Si15": 1.67, "Si15–Cl16": 2.14, "Si15–Cl17": 2.12, "Si15–Cl18": 2.26}, "bader_charge_e": -1.54, "bader_charges_e": {"C1": 0.02, "C5": 0.52, "O6": -1.3, "C7": -0.17, "C9": 0.06, "C10": 0.02, "O14": -1.35, "Si15": 2.46, "Cl16": -0.7, "Cl17": -0.72, "Cl18": -0.66}, "work_function_eV": {"clean": 5.15, "with_it": 5.25}, "d_band_centre_of_the_bonded_atoms_when_clean_eV": -1.25, "largest_move_of_a_slab_atom_Å": 0.25, "wavenumbers_cm-1": "122i 25 56 68 80 97 107 127 138 153 176 190 213 226 231 247 253 276 300 329 358 416 428 439 458 518 597 625 665 804 893 931 961 983 1001 1019 1084 1166 1180 1309 1352 1354 1393 1414 1419 1436 1463 2928 2937 2977 2984 3010 3035 3068", "structure_Å": "C1 0.00 0.00 2.85; H2 1.01 0.24 2.49; H3 -0.60 0.91 2.96; H4 0.11 -0.48 3.84; C5 -0.65 -1.00 1.96; O6 0.11 -2.10 1.71; C7 -2.01 -1.10 1.60; H8 -2.33 -2.15 1.49; C9 -3.18 -0.23 1.92; C10 -4.13 -0.84 2.95; H11 -3.65 -0.82 3.94; H12 -4.36 -1.87 2.67; H13 -5.07 -0.27 3.01; O14 -2.77 1.08 2.21; Si15 -3.60 2.49 2.55; Cl16 -2.11 4.01 2.77; Cl17 -3.89 2.33 4.64; Cl18 -5.84 2.24 2.34; Si(s) -0.08 -2.50 0.03; Co(s) -1.31 -0.56 -0.44; Si(s) -3.65 -0.46 -0.01; Si(s) -3.54 3.25 0.04"}}, "notes": ["SiCl3OC(CH3)(CHC(CH3)(O))* is taken as it lands from the gas, with no full bond from its Si to the slab. A form with one may be much lower, and may be the one in which it lands on another face.", "Whatever has over nine atoms other than H is in a wider cell than the rest. Each energy is taken against its own cell's clean slab.", "In RPBE the reactant lies above the free molecule at this structure, so that method's rates here mean little."], "run_times": ["a search for a fragment's poses with the learned potential PET-MAD (162 atoms): 2,058 s on 16 vCPUs (AMD EPYC).", "a search for a step's saddles with the learned potential PET-MAD (162 atoms): 5,500 s on 16 vCPUs (AMD EPYC).", "rev-vdW-DF2 search for a saddle and its ends in our DFT code, with the learned potential PET-MAD choosing the steps, 2 runs (162 atoms): 1,745 to 2,508 s each on 16 vCPUs (AMD EPYC).", "rev-vdW-DF2 relaxation of a slab in our DFT code (144 atoms): 66 s on 16 vCPUs (AMD EPYC).", "rev-vdW-DF2 single point on a slab in our DFT code, with a search for lower electronic states, 2 runs (144 atoms): 41 to 635 s each on 16 vCPUs (AMD EPYC).", "r²SCAN+rVV10 single point on a slab in our DFT code, with a search for lower electronic states, 2 runs (144 to 162 atoms): 256 to 482 s each on 16 vCPUs (AMD EPYC).", "optB88-vdW single point on a slab in our DFT code, with a search for lower electronic states, 2 runs (144 to 162 atoms): 76 to 142 s each on 16 vCPUs (AMD EPYC).", "RPBE single point on a slab in our DFT code, with a search for lower electronic states, 2 runs (144 to 162 atoms): 65 to 76 s each on 16 vCPUs (AMD EPYC).", "searches for saddles and their ends with a learned potential, and not DFT (162 atoms): 29 s on one shared H100.", "a run of our DFT code that needed more memory (162 atoms): 1,434 s on 16 vCPUs (AMD EPYC).", "rev-vdW-DF2 single point on a slab in our DFT code, with a search for lower electronic states (162 atoms): 344 s on 32 vCPUs (AMD EPYC).", "rev-vdW-DF2 force constants of an adsorbate by finite differences in our DFT code, 3 runs (162 atoms): 1,036 to 1,863 s each on 16 vCPUs (AMD EPYC)."]}